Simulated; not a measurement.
{"formula": "Pb3BiV3O12", "space_group": "Cc", "property": "relaxed structure and ground state", "method": {"name": "HSEsol", "program": "dft", "in_general": "The crystal is relaxed with density functional theory in a plane-wave PAW code, using HSEsol, a hybrid of PBEsol with a quarter of exact exchange at short range, with spin. DFT starts from a learned potential's guess (PET-MAD or PET-OMat) where that lies near the starting structure, and from the starting structure too where the guess goes far. A few collinear magnetic orders are tried wherever a moment survives, and the relaxation keeps the starting symmetry unless such an order lowers it. All this is at 0 K, for perfectly ordered crystals, without zero-point energy, spin–orbit coupling, a Hubbard U or long-range dispersion forces. Here r²SCAN relaxes each crystal first and searches its magnetic orders. HSEsol then relaxes it again on a coarser k-mesh, and its energy is corrected to the usual mesh by the change that r²SCAN shows between the two. In HSE06, where we tested it, that leaves an error of about 2 meV per atom in an insulator, and up to 20 in a metal. Where both functionals give a crystal no moments and a gap of over 0.15 eV, and r²SCAN shows that the coarser mesh displaces its structure, that is corrected in the same way.", "caveats": ["Spin–orbit coupling, which is left out, may narrow this gap. In our tests on 266 insulators with bismuth, pooled over methods from PBE and r²SCAN to hybrids and G₀W₀, it took 0.45 eV off the gap in the median, and up to 1.7.", "HSEsol keeps HSE06's screening length, which HSE06's authors chose partly by its agreement with 13 solids' measured band gaps, and this crystal may have been among them.", "The real crystal is cubic, with Pb and Bi mixed on one site. This is an ordered model of it."]}, "values": {"volume_Å3_per_atom": 16.15, "density_g_per_cm3": 6.36, "formation_energy_eV_per_atom": -1.984, "band_gap_eV": 3.73, "least_direct_gap_eV": 3.87, "magnetic_order": "none"}, "structure": {"cell": {"a": 10.712, "b": 15.144, "c": 9.27, "beta": 125.3}, "sites": [["Pb", "4a", 0, -0.0007, 0], ["Pb", "4a", 0.0834, 0.4204, 0.3431], ["Pb", "4a", 0.0929, 0.2506, 0.6798], ["Bi", "4a", 0.3383, 0.1638, 0.3431], ["V", "4a", 0.2525, 0.3719, 0.0961], ["V", "4a", 0.3134, 0.0628, 0.9668], ["V", "4a", 0.4426, 0.3102, 0.7118], ["O", "4a", 0.0509, 0.1167, 0.189], ["O", "4a", 0.0682, 0.3474, 0.9208], ["O", "4a", 0.1496, 0.0797, 0.7696], ["O", "4a", 0.2534, 0.3282, 0.5671], ["O", "4a", 0.2597, 0.4038, 0.2739], ["O", "4a", 0.2832, 0.0775, 0.1279], ["O", "4a", 0.3141, 0.4561, 0.0354], ["O", "4a", 0.3618, 0.2802, 0.1503], ["O", "4a", 0.3801, 0.0424, 0.4845], ["O", "4a", 0.444, 0.1332, 0.9911], ["O", "4a", 0.4796, 0.2071, 0.6713], ["O", "4a", 0.4865, 0.3206, 0.9171]], "relaxed_in": "HSEsol", "starting_structure": "a calculated one from the Materials Project", "before_relaxation": {"space_group": "Cc", "cell": {"a": 11.003, "b": 15.57, "c": 9.503, "beta": 125.3}, "sites": [["Pb", "4a", 0, 0.0002, 0], ["Pb", "4a", 0.0864, 0.4191, 0.3472], ["Pb", "4a", 0.0964, 0.2487, 0.6815], ["Bi", "4a", 0.3428, 0.1626, 0.3451], ["V", "4a", 0.2538, 0.3735, 0.096], ["V", "4a", 0.3171, 0.0626, 0.9686], ["V", "4a", 0.4443, 0.3114, 0.7163], ["O", "4a", 0.055, 0.116, 0.1949], ["O", "4a", 0.0702, 0.3467, 0.9161], ["O", "4a", 0.1553, 0.0787, 0.7672], ["O", "4a", 0.2532, 0.3279, 0.5711], ["O", "4a", 0.2575, 0.405, 0.2728], ["O", "4a", 0.2792, 0.0784, 0.1244], ["O", "4a", 0.314, 0.4598, 0.0364], ["O", "4a", 0.3662, 0.2824, 0.1552], ["O", "4a", 0.3874, 0.0427, 0.491], ["O", "4a", 0.4486, 0.1339, 0.9962], ["O", "4a", 0.4806, 0.208, 0.675], ["O", "4a", 0.4862, 0.3248, 0.9222]]}}, "notes_on_the_results": {"notes": ["Relaxed Pb₃BiV₃O₁₂: space group Cc, 38 atoms in the primitive cell, 16.15 Å³ per atom, 6.36 g/cm³", "Neighbours: Pb1 has 6 O at 2.29 to 2.80 Å. Pb2 and Pb3 have 6 O (3 at 2.28 to 2.37 and 3 at 2.67 to 2.81 Å). Bi has 6 O (3 at 2.14 to 2.16 and 3 at 2.58 to 2.64 Å). V1, V2 and V3 have 4 O at 1.67 to 1.72 Å [VO₄ tetrahedron]. O1, O8 and O11 have 1 V at 1.70 to 1.71 Å, 1 Pb at 2.33 to 2.37 Å and 1 Bi at 2.58 to 2.64 Å. O2, O6 and O9 have 1 V at 1.71 to 1.72 Å, 1 Bi at 2.14 to 2.16 Å (V–O–Bi 143 to 144°) and 1 Pb at 2.78 to 2.81 Å. O3, O4, O5, O7, O10 and O12 have 1 V at 1.67 to 1.68 Å and 2 Pb (1 at 2.28 to 2.37 and 1 at 2.63 to 2.79 Å). The shortest Pb–V distance is 3.66 Å, Bi–V 3.66 Å and Pb–Bi 3.99 Å.", "Formation energy: −1.984 eV per atom, from fcc Pb (space group Fm-3m), rhombohedral Bi (space group R-3m), bcc V (space group Im-3m, ferromagnetic in the lowest state that our search found in HSEsol, unlike the real metal) and O₂ molecules.", "Magnetism: no moments.", "r²SCAN had relaxed the crystal to 16.52 Å³ per atom.", "Band gap (HSEsol): 3.73 eV, indirect, from the zone-boundary point k = (1, 0, −0.5) to a point near k = (0, 0.5, 0). The least direct gap is 3.87 eV, at a point near k = (0.01, 1, −0.41). Spin–orbit coupling, which is left out, may narrow this gap. In our tests on 266 insulators with bismuth, pooled over methods from PBE and r²SCAN to hybrids and G₀W₀, it took 0.45 eV off the gap in the median, and up to 1.7. On this structure r²SCAN's gap is 2.93 eV, and its least direct gap is 3.05 eV. Here k is in the reciprocal axes of the conventional cell."]}, "run_times": {"this_calculation": ["The learned potential PET-OMat, first guess at the structure, which DFT may not use (38 atoms): 11 s on 4 vCPUs (AMD EPYC).", "r²SCAN single point, 3 runs (38 atoms): from 26 s (4×4×4 k-mesh) to 32 s (3×3×3 k-mesh, spin-polarised) on 16 vCPUs (AMD EPYC), summing to 84 s.", "r²SCAN single point (38 atoms, 2×2×2 k-mesh): 14 s on 4 vCPUs (AMD EPYC).", "r²SCAN relaxation (38 atoms, 3×3×3 k-mesh, 8 steps): 32 s on 16 vCPUs (AMD EPYC).", "HSEsol relaxation (38 atoms, 2×2×2 k-mesh, 7 steps): 18 min on 16 vCPUs (Intel Xeon).", "r²SCAN single point with band energies, 3 runs (38 atoms, 3×3×3 k-mesh): from 37 s (bands at 15 k-points) to 66 s (bands at 24 k-points) on 16 vCPUs, summing to 2.4 min.", "HSEsol single point with band energies (38 atoms, 3×3×3 k-mesh, bands at 5 k-points): 3.9 min on 32 vCPUs (AMD EPYC).", "Together these used 8.1 vCPU-hours."]}}